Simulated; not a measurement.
{"material": "amorphous Al₇₁P₂₉ oxide", "nominal_atomic_percent": {"Al": 25.45, "O": 64.16, "P": 10.39}, "how_its_cells_were_made": "The learned potential PET-MAD-S 1.6 cooled 6 melts of about 100 atoms (starting temperature 3700 to 4400 K) at 82 to 96 K/ps, with its pressure corrected to DFT's, to 45% of their starting temperature, and then to 300 K in a few ps. VASP, in r²SCAN+rVV10 without spin, then relaxed each glass's atoms and volume at 0 K. Springs kept the hot anions from pairing. So fast a quench leaves more disorder than a real glass has, and the composition may really crystallise or unmix.", "cell": "Number 6 of 6. One cell's values scatter about the glass's.", "atoms_in_the_cell": {"Al": 25, "O": 65, "P": 11}, "structure": {"method": "A learned potential's quench, last relaxed in r²SCAN+rVV10 by our DFT code.", "cubic_cell_side_angstrom": 10.867, "positions_angstrom": {"Al": [[2.41, 7.25, 7.4], [0.87, 6.18, 10.21], [9.19, 8.09, 4.43], [4.44, 6.72, 4.55], [2.95, 6.15, 1.91], [8.66, 10.26, 6.99], [2.64, 4.12, 5.84], [0.37, 6.9, 2.5], [4.68, 1.77, 4.79], [2.89, 1.7, 6.87], [7.43, 6.59, 6.2], [4.36, 10.71, 2.16], [10.13, 7.9, 7.4], [8.62, 9.62, 9.95], [5.39, 1.28, 10.47], [1.58, 7.78, 4.83], [5.25, 7.61, 1.57], [2.35, 0.67, 0.47], [3.95, 6.72, 9.73], [0.71, 2.88, 10.36], [4.98, 8.01, 6.83], [2.38, 4.71, 8.47], [8.49, 5.07, 3.56], [9.02, 6.19, 9.04], [10.68, 1.42, 2.15]], "O": [[8.02, 7.4, 9.77], [8.01, 2.76, 10.85], [8.9, 6.51, 7.32], [6.68, 4.98, 6.38], [0.77, 1.45, 0.67], [8.39, 6.53, 4.66], [4.97, 9.65, 7.45], [6.87, 9.49, 9.51], [0.15, 2.05, 8.85], [0.17, 10.81, 3.0], [10.28, 3.55, 0.58], [10.55, 6.99, 9.19], [5.6, 7.39, 10.02], [10.81, 7.71, 4.09], [2.62, 2.68, 10.58], [1.23, 6.18, 1.04], [3.32, 7.66, 5.65], [2.89, 3.3, 7.55], [6.7, 4.76, 3.87], [4.83, 0.91, 3.38], [5.87, 7.36, 5.44], [2.9, 0.59, 8.29], [9.29, 9.28, 8.36], [10.5, 5.22, 3.13], [8.68, 4.91, 10.14], [6.75, 0.78, 0.6], [4.56, 6.57, 2.85], [8.28, 4.5, 1.78], [8.34, 8.88, 3.13], [0.29, 2.74, 3.16], [8.87, 0.51, 10.18], [0.84, 7.75, 6.58], [3.15, 2.49, 5.23], [1.03, 4.2, 5.01], [5.6, 0.92, 8.75], [0.98, 4.47, 9.58], [9.35, 3.78, 4.57], [2.22, 6.6, 9.19], [0.61, 10.54, 8.17], [2.25, 5.52, 6.89], [8.76, 9.19, 0.74], [2.47, 10.69, 2.1], [3.79, 7.04, 0.6], [9.49, 7.07, 1.81], [5.05, 9.21, 2.03], [9.61, 0.87, 7.09], [1.1, 1.49, 6.57], [5.93, 2.88, 5.27], [4.17, 6.99, 7.96], [8.96, 1.27, 1.75], [4.67, 0.96, 6.44], [2.06, 6.6, 3.44], [7.02, 0.05, 6.87], [2.51, 8.96, 8.12], [9.12, 8.9, 5.98], [3.79, 4.78, 9.74], [0.99, 8.66, 1.93], [4.11, 0.57, 0.52], [1.98, 10.22, 10.22], [6.65, 7.7, 7.71], [5.09, 2.99, 10.82], [4.46, 4.94, 5.12], [7.05, 7.42, 1.51], [1.94, 9.44, 4.17], [3.46, 4.41, 1.35]], "P": [[1.34, 9.83, 2.83], [3.75, 3.72, 0.04], [8.18, 1.25, 0.46], [5.6, 0.16, 7.43], [0.13, 1.12, 7.66], [5.99, 4.38, 5.16], [2.08, 10.25, 8.71], [8.38, 8.13, 1.78], [8.85, 4.02, 0.49], [10.78, 3.96, 4.02], [6.72, 7.99, 9.23]]}}, "density": {"method": "The volume that VASP's r²SCAN+rVV10 gave after the learned potential's quench.", "known_error": "It was 4% from the measured density (root mean square) in 45 oxide glasses and dense films.", "g_per_cm3": 2.66}, "thermal_conductivity": {"method": "Calculated by the harmonic theory of Allen and Feldman, in r²SCAN+rVV10 without spin, by our plane-wave PAW DFT code. That relaxed the cell's atoms again at its volume, to 0.003 eV/Å, and found its force constants by perturbation theory, at 500 eV and Γ. They were interpolated to 4×4×4 wavevectors, with the long-ranged forces of the Born charges. A mode's diffusivity sums its couplings to the others by the heat flux, and we gave that sum's delta function a Gaussian's standard deviation of 1.5 meV, which is four spacings of the lower half of the modes. The modes have Bose–Einstein statistics, and the structure is frozen at every temperature. Anharmonicity, the long free paths of sound waves, any electrons' heat and a film's interfaces are left out.", "known_error": "It usually reads low, and it failed its check on films. For about 55 bulk oxide glasses at room temperature, it gave a median 0.8 of the measured value, and 0.65 to 1.1 for eight in ten. About a quarter of those were measured as diffusivities, which we multiplied by our own heat capacities. For 19 oxide and nitride films the median was 0.8 too, but that range was 0.5 to 1.6, and it predicted the changes between one laboratory's films no better than assuming none. In–Zn and In–Ga–Zn oxides read 0.45 to 0.75, and no oxide of Hf or Zr could be checked. Other temperatures are nearly unchecked, and the cold values can be much lower still, as Si₃N₄'s was at 100 K.", "cautions": ["Some of these results are doubtful; see the notes after them."], "at_300_k_w_per_m_k": 0.991, "along_x_y_and_z_at_300_k_w_per_m_k": [0.984, 0.956, 1.03], "by_temperature_w_per_m_k": {"100 K": 0.425, "150 K": 0.631, "200 K": 0.788, "250 K": 0.904, "300 K": 0.991, "400 K": 1.1, "500 K": 1.17, "600 K": 1.21}, "notes_on_the_results": {"cautions": ["In this cell, some interpolated modes away from Γ are imaginary, and are left out."]}}, "dielectric_response": {"method": "Perturbation theory in r²SCAN+rVV10 by our DFT code, on a shifted 2×2×2 mesh, with the ions' part from the harmonic modes at Γ. One soft mode can dominate that part in a cell.", "known_error": "These weren't themselves checked against measurements. In 356 oxide cells both constants were a median 2% above those of a method in VASP, whose static constant erred by about 25% against measured oxides. That one was 1.6 to 1.8 times too high for five of nine films with much La or Zr, and only 0.4 to 0.6 of the four highest measured constants, those of Nb₂O₅, SrTa₂O₆, LaLuO₃ and a bismuth borate.", "electronic_dielectric_constant": 2.4, "static_dielectric_constant": 6.38, "mean_born_charges_e": {"Al": 2.78, "O": -1.66, "P": 3.47}}, "run_times": ["r²SCAN+rVV10 relaxation, perturbation theory with a field and Allen–Feldman sums in our DFT code (101 atoms): 356 s on 16 vCPUs (AMD EPYC)."]}